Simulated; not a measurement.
{"formula": "SbAs", "space_group": "P2_13", "property": "relaxed structure and formation energy", "method": {"name": "r²SCAN+rVV10", "program": "dft"}, "notes": ["A learned potential took the relaxation's first steps, and DFT finished it. No distortion of lower symmetry was looked for, except any that an order of spins or orbitals brings, so the crystal may be unstable against one.", "The values with spin–orbit coupling rest on a further run, with no atom moved. All the others leave it out.", "The hull is built from a list of measured and predicted phases of these elements, in the same method. Most of those were relaxed by a learned potential and then loosely by DFT, which in a few left the potential's cell as it was.", "The formation energy is relative to rhombohedral Sb and grey As.", "Without spin–orbit coupling, a narrow gap in r²SCAN+rVV10 of a compound of Sb, Te, Hg or Tl can be too wide as well as too narrow."], "caution": "Some of these results are doubtful; see the notes after them.", "values": {"formation_energy_eV_per_atom": 0.039, "energy_above_hull_meV_per_atom": 50, "cohesive_energy_eV_per_atom": 2.89, "band_gap_eV": 0.58, "gap_is_direct": false, "least_direct_gap_eV": 0.62, "density_g_per_cm3": 5.8, "volume_Å3_per_atom": 28.14, "magnetic_order": "none", "formation_energy_with_spin_orbit_eV_per_atom": 0.043, "band_gap_with_spin_orbit_eV": 0.55, "least_direct_gap_with_spin_orbit_eV": 0.6, "dimensions_of_bonding": 3, "is_polar": false, "nearest_neighbours_Å": {"Sb–As": 2.68}, "neighbours": {"Sb": "6 As (3 at 2.68 and 3 at 3.45 Å) [SbAs₃ trigonal pyramid]", "As": "6 Sb (3 at 2.68 and 3 at 3.45 Å)"}, "lowest_mixture_of_other_formulas": [{"formula": "As", "share_of_atoms": 0.5}, {"formula": "Sb", "share_of_atoms": 0.5}], "energy_above_that_mixture_meV_per_atom": 39}, "measured": ["Measured on SbAs (R3m): band gap 0 eV (metallic, no gap).", "Measured on SbAs (stibarsen, R-3m): density 6.307 g/cm³ (calculated from X-ray cell).", "Measured on SbAs (hexagonal, R-3m): density 6 g/cm³ (298 K).", "Measured on SbAs (R-3m): volume 25.35 Å³/atom (diffraction)."], "structure": {"cell": {"a": 6.083}, "sites": [["Sb", "4a", 0.2769, 0.2769, 0.2769], ["As", "4a", 0.787, 0.787, 0.787]], "relaxed_in": "r²SCAN+rVV10", "before_relaxation": {"source": "a calculated one from the Alexandria database", "space_group": "P2_13", "cell": {"a": 6.172}, "sites": [["Sb", "4a", 0.2827, 0.2827, 0.2827], ["As", "4a", 0.7814, 0.7814, 0.7814]]}}, "notes_on_the_results": {"notes": ["With a gap as narrow as this crystal's, r²SCAN+rVV10 can put the wrong valley lowest, as it does in Ge.", "Through its 6 As, Sb shares edges with 12 Sb, and corners with 6 Sb (Sb–As–Sb 165°).", "The crystal lies 50 meV per atom above another structure of this formula, one from the Materials Project in space group R3m. That structure has a formation energy of −0.011 eV per atom and 25.8 Å³ per atom, and is listed with 2 atoms in its primitive cell. On its own mesh of k-points, that structure's gap is zero in r²SCAN+rVV10.", "No moments survive from a start with parallel spins.", "The band gap is indirect, from a point near k = (0.39, 0, 0) to a point near k = (0.41, 0, 0.2). At their nearest, the two edges' k-points lie 0.21 Å⁻¹ apart. The least direct gap lies at a point near k = (0.39, 0, 0). Here k is in the reciprocal axes of the conventional cell."], "on_the_method": {"known_error": "On compounds with a large volume per atom in our tests, it missed measured formation enthalpies by 0.06 eV per atom and volumes by 1.7% on average. Its competing phases and elements may have used any of our builds. Put on one zero, their energies agreed within 0.13 meV per atom in nine of ten, but about one magnetic run in fifty ended in another state."}}, "run_times": {"relaxation_and_ground_state": ["The learned potential PET-MAD, first guess at the structure, which DFT may not use (8 atoms): 15 s on 4 vCPUs (AMD EPYC).", "r²SCAN+rVV10 single point, 3 runs (8 atoms): from 8 s (54 k-points) to 15 s (54 k-points, spin-polarised) on 4 vCPUs (Intel Xeon), summing to 37 s.", "r²SCAN+rVV10 relaxation (8 atoms, 5×5×5 k-mesh, 9 steps): 29 s on 4 vCPUs (Intel Xeon).", "r²SCAN+rVV10 relaxation (8 atoms, 250 k-points, 5 steps): 15 s on 16 vCPUs (Intel Xeon).", "r²SCAN+rVV10 single point with band energies, 6 runs (8 atoms, 5×5×5 k-mesh): from 8 s (bands at 14 k-points) to 24 s (bands at 48 k-points) on 4 vCPUs (Intel Xeon), summing to 92 s.", "r²SCAN+rVV10+SOC single point with band energies (8 atoms, 54 k-points, bands at 9 k-points): 7 s on 16 vCPUs (Intel Xeon).", "Together these used 17 vCPU-minutes."]}}